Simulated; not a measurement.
{"formula": "Ag2ZnGeS4", "space_group": "I-4", "property": "surface energy and band edges", "of": {"face": "(1 1 2)", "terminations": ["half a plane of S, with S at 0.09 Å and 2 S at 0.30 Å beneath it as cut", "half a plane of S, with Ag2ZnGe at 2.23 Å beneath it as cut"]}, "method": {"name": "r²SCAN on a slab", "program": "dft"}, "notes": ["The cut leaves half of one plane on each side, and a face that ends in a whole plane can have very different values.", "The cut breaks 5.6 Ag–S (2.54 to 2.57 Å), 2.8 Zn–S (2.33 Å) and 0.9 Ge–S (2.23 Å) bonds per nm², for the two new faces together.", "The slab's two sides differ, so its energy and stress are their means, and any pair of numbers is in the order of the terminations.", "The slab is bare and stoichiometric. A learned potential (PET-OMat) chose its cut.", "The remaining notes are on the crystal's structure and ground state.", "r²SCAN puts Cu's and Ag's filled d levels too high, so such a compound's gap is typically 0.6 to 1.1 eV too narrow, and can close."], "caution": "Some of these results are doubtful; see the notes after them.", "structure": {"cell": {"a": 5.743, "c": 10.414}, "sites": [["Ag", "2a", 0, 0, 0], ["Ag", "2c", 0, 0.5, 0.25], ["Zn", "2b", 0, 0, 0.5], ["Ge", "2d", 0, 0.5, 0.75], ["S", "8g", 0.2101, 0.2598, 0.6275]], "relaxed_in": "r²SCAN", "starting_structure": "a calculated one from the Materials Project", "slab": {"atoms": 96, "thickness_A": 19.2, "surface_cell": {"a": 8.12, "b": 13.21, "gamma": 90.0}}}, "values": {"mean_surface_energy_J_per_m2": null, "ionisation_energy_eV": null, "electron_affinity_eV": null}, "ground_state": {"method": "r²SCAN", "program": "dft", "energy_above_hull_meV_per_atom": 0, "magnetic_order": "none"}, "notes_on_the_results": {"notes": ["As cut, the slab has an electric field inside, from a polar cut or from charge that passes between its sides, and it wasn't relaxed. Another termination of this face needn't have one. Such a field tilts a slab's levels, and makes its energy depend on its thickness. So its figures are unreliable, and none is given as a value."], "on_the_method": {"known_error": "None applies, since it gives no value."}}, "run_times": {"this_property": ["The learned potential PET-OMat, first guess at the structure, which DFT may not use (8 atoms): 10 s on 4 vCPUs (AMD EPYC).", "The learned potential PET-OMat, screening and relaxations of candidate slabs, 5 runs (at most 128 atoms): from 43 s (1 face) to 7.5 min (14 faces) on 16 vCPUs, summing to 13 min.", "r²SCAN single point, 27 runs: from 16 s (48 atoms, 4 k-points, cell with vacuum) to 8.3 min (96 atoms, 35 k-points, cell with vacuum) on 16 vCPUs, summing to 42 min.", "r²SCAN single point, 10 runs: from 9 s (8 atoms, 96 k-points) to 28 s (32 atoms, 4 k-points, cell with vacuum) on 4 vCPUs (AMD EPYC), summing to 2.3 min.", "r²SCAN relaxation in a fixed cell, 4 runs (cell with vacuum): from 34 s (32 atoms, 6 k-points, 7 steps) to 92 s (80 atoms, 4 k-points, 7 steps) on 16 vCPUs (AMD EPYC), summing to 3.4 min.", "r²SCAN single point with band energies, 2 runs (cell with vacuum): 96 s (48 atoms, 12 k-points, bands at 20 k-points) and 1.9 min (80 atoms, 6 k-points, bands at 14 k-points) on 16 vCPUs (AMD EPYC).", "r²SCAN single point with band energies, 2 runs (8 atoms, bands at 1 k-point): 6 s (4×4×4 k-mesh) and 8 s (5×5×5 k-mesh) on 4 vCPUs (AMD EPYC).", "HSE06 single point with band energies (8 atoms, 5×5×5 k-mesh, bands at 2 k-points): 30 s on 16 vCPUs (AMD EPYC).", "HSE06 single point, 2 runs (4 k-points, cell with vacuum): 7.1 min (32 atoms) and 60 min (48 atoms) on 16 vCPUs.", "Together these used 35 vCPU-hours.", "These runs were for 9 cuts of its faces together."]}}